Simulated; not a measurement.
{"formula": "Zr3TiIn2", "space_group": "Cmmm", "property": "optical response and colour of a metal", "method": {"name": "r²SCAN", "program": "dft", "known_error": "In our tests on 21 metals, its reflectance near 633 nm missed the measured one by 4 percentage points in the median, but by 19 to 28 in copper, TiN and AuAl₂, and in an earlier test by 38 in VN."}, "notes": ["The spectrum is that of independent particles, without local fields or spin–orbit coupling. The free electrons' damping isn't calculated, but taken as 0.1 eV. The transitions between bands are smeared by 0.1 eV, and their lifetimes, which would smooth peaks and dips, are left out.", "A reflectance is a flat surface's at normal incidence, and the colour is that of its mirror reflection in daylight. They and ε are means over polarisations. The film is free-standing and has that mean ε, and the sunlight is AM1.5G. The sphere is far smaller than the wavelength, and a value for a range is a mean over photon energy.", "The lowest plasmon is taken as the first energy at which ε₁ rises through zero with an ε₂ under 2, or under 5 if that zero is sharp. The strongest peak of energy loss can lie far higher. Over 8 eV ε₁ often grazes zero, so the plasmon can be many eV wide, and another zero could have counted. Its energy hasn't been tested against measurement."], "values": {"unscreened_plasma_energy_of_free_electrons_eV": 2.31, "least_unscreened_plasma_energy_over_polarisations_eV": 2.0, "polarisation_of_plasmon_and_onset": "along a", "lowest_plasmon_eV": 14.31, "interband_onset_eV": null, "reflectance_percent": {"450 nm": 49, "550 nm": 55, "633 nm": 58, "650 nm": 58}, "permittivity_at_633_nm": {"ε1": -2.2, "ε2": 23}, "interband_ε2": {"0.5 eV": 85, "0.75 eV": 46, "1 eV": 35, "1.25 eV": 36, "1.5 eV": 33, "2 eV": 23, "3 eV": 16, "5 eV": 9.5}, "plasmonic_quality_−ε1/ε2_at_633_nm": 0.09, "colour_CIELAB": {"L*": 79, "a*": 2, "b*": 6, "C*": 6}, "sunlight_absorbed_by_an_opaque_piece_percent": 42, "daylight_through_a_10_nm_film_percent": 24, "width_of_hyperbolic_range_eV": 0.0, "absorption_of_a_small_sphere_in_water_um2_per_um3": {"400 to 700 nm": 15, "700 to 1350 nm": 4.3}, "mean_interband_ε2_from_800_to_2500_nm": 43}, "structure": {"cell": {"a": 4.286, "b": 13.525, "c": 8.908}, "sites": [["Zr", "4k", 0, 0, 0.2485], ["Zr", "8n", 0, 0.3321, 0.2357], ["Ti", "4i", 0, 0.1747, 0], ["In", "2b", 0.5, 0, 0], ["In", "2c", 0.5, 0, 0.5], ["In", "4j", 0, 0.1691, 0.5]], "relaxed_in": "r²SCAN", "starting_structure": "a calculated one from the Alexandria database"}, "ground_state": {"method": "r²SCAN", "program": "dft", "energy_above_hull_meV_per_atom": 44, "magnetic_order": "none"}, "notes_on_the_results": {"notes": ["The free electrons' plasma energy is 2.31 eV (2.5 along a, 2.4 along b and 2.0 along c). The plasmon is given for light polarised along a, where the crystal conducts best. That polarisation's ε₁ first rises through zero at 0.77 eV, but with an ε₂ of 43 that is too damped to count as a plasmon. The lowest zero that is sharp, or has little loss, is the plasmon at 14.31 eV.", "For light polarised along a, the ε₂ of the transitions between bands is already over 1 at 0.3 eV, the lowest energy that is looked at, so no onset is given. A clear window, in which it stays under 1 just above the plasmon, is looked for only where the plasmon lies under 5 eV.", "The absorption of a small sphere of it in water has no strong, clear peak between 0.5 and 5 eV, but rises to 56 μm² per μm³ by 5 eV. The sphere's plasmon needs ε₁ near −3.5 and a small ε₂.", "From 2.35 eV to 3.43 eV, ε₁ is negative for one polarisation and positive for another, and that is the widest of several such stretches. But to count as hyperbolic it has to be larger in size than ε₂ in both, and no such range is 0.05 eV wide. Within that stretch it comes nearest at 2.68 eV, where ε is 2.4 + 16i along a, 1.5 + 16i along b and −1.5 + 14i along c."]}, "run_times": {"this_property": ["r²SCAN single point with independent-particle optics (12 atoms, 240 k-points, 60-point k-mesh for the optics, 190 bands, k·p interpolation between the k-points): 1.9 min on 4 vCPUs (AMD EPYC)."]}}